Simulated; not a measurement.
{"formula": "BiB3O6", "space_group": "P2_1/c", "property": "point defect", "of": {"defect": "B vacancy", "site": ["B", "4e", 0.319, 0.6614, 0.7941]}, "method": {"name": "r²SCAN supercell at one k-point, searched from several starting structures in PBEsol, corrected for its size, and set against HSE06's band edges", "program": "VASP 6.6.1, with our DFT code for the band edges and the permittivity, and pydefect 0.10.1 for the correction"}, "notes": ["At a charge of −1 or above, the vacancy's holes can bond the anions around it in many ways. So further starting structures brought those anions together, or moved one towards the empty site. The most promising new structures, if any, were also relaxed in r²SCAN, and count where it finds them clearly lower. A still lower one isn't ruled out.", "Only the nearest neighbours are listed, so longer bonds may be left out. In such a compound of Bi, HSE06's gap may be too wide as well as too narrow, and the levels' depths err with it. The edges' error also passes into the formation energies of charged states, and of those with a shallow or localised carrier.", "The remaining notes are on the crystal's structure and ground state.", "With spin–orbit coupling a gap in r²SCAN is usually too narrow, so it needn't be nearer the real one than the gap without."], "caution": "Some of these results are doubtful; see the notes after them.", "structure": {"cell": {"a": 4.263, "b": 11.713, "c": 7.278, "beta": 91.02}, "sites": [["Bi", "4e", 0.1609, 0.1149, 0.3695], ["B", "4e", 0.2, 0.0926, 0.8687], ["B", "4e", 0.3105, 0.6253, 0.4348], ["B", "4e", 0.319, 0.6614, 0.7941], ["O", "4e", 0.1481, 0.6266, 0.6173], ["O", "4e", 0.1929, 0.5296, 0.3215], ["O", "4e", 0.2117, 0.7223, 0.3246], ["O", "4e", 0.2288, 0.5795, 0.9389], ["O", "4e", 0.3441, 0.1581, 0.7258], ["O", "4e", 0.3559, 0.1162, 0.0411]], "relaxed_in": "r²SCAN", "starting_structure": "a calculated one from the Materials Project"}, "values": {"host_band_gap_eV": 4.93, "stable_charges": null, "transition_levels": [{"charges": "+3/+1", "above_valence_band_eV": 0.77, "below_conduction_band_eV": 4.16}, {"charges": "+1/0", "above_valence_band_eV": 1.48, "below_conduction_band_eV": 3.45}, {"charges": "0/-1", "above_valence_band_eV": null, "below_conduction_band_eV": null}, {"charges": "-1/-3", "above_valence_band_eV": null, "below_conduction_band_eV": null}], "formation_energy_with_fermi_level_at_valence_band_top_eV": {"+3": 2.21, "+2": 3.0, "+1": 3.75, "0": 5.24, "-1": null, "-2": 8.41, "-3": 9.97}, "formation_energy_with_fermi_level_in_mid_gap_eV": 2.57, "growth_for_these_energies": {"favours_the_defect": "most", "chemical_potentials_from_elements_at_0_K_eV": {"B": -4.87}, "in_equilibrium_with": ["O₂ gas at 1000 K and 1 bar", "solid Bi₃B₅O₁₂ from the Materials Project"]}, "opposite_growth": {"chemical_potentials_from_elements_at_0_K_eV": {"B": -2.41}, "in_equilibrium_with": ["elemental Bi", "solid B₂O₃ from the Materials Project"], "adds_to_formation_energy_eV": 2.46}, "unpaired_electrons": {"+3": 0, "+1": 0, "0": 1, "-1": 0, "-3": 0}}, "ground_state": {"method": "r²SCAN", "program": "our DFT code", "energy_above_hull_meV_per_atom": 0, "magnetic_order": "none"}, "notes_on_the_results": {"notes": ["Charges from +3 to −3 were calculated, in a supercell of 120 atoms whose images lie 8.5 Å apart. There, at one mean-value k-point, away from Γ, VASP relaxed 57 defect structures with PBEsol, and then, with r²SCAN, the best at each charge that the defect held. A relaxation stops, often at its first step in the second functional, once it is predicted to gain under 4 meV more in the first or 8 meV in the second, and that gain is counted. One that runs out of steps may have up to 50 meV left. The size correction (after Kumagai and Oba) uses a static permittivity of 11 to 26 by axis. Of three sites it is on the one that is lowest at a charge of −3, by 0.05 and 0.24 eV in PBEsol. Its other charges were started only there, and on another site its levels may differ.", "Aligned by the mean electrostatic potential, HSE06's valence-band top lies 0.72 eV below r²SCAN's, and its conduction-band bottom 0.23 eV above r²SCAN's, whose gap is 3.98 eV with the supercell's settings. These values leave out spin–orbit coupling, which narrows the ground state's gap by 0.54 eV. Unless it is said below, a deep level stays put while those edges move, so its depth changes by that edge's shift.", "The level (+3/+1) takes more than one electron at once, but there the charge +2 lies 0.02 eV higher, so near that a negative U isn't shown.", "At a charge of −3, its 4 nearest O (at first 1.45 to 1.52 Å away) move by 0.1 to 0.4 Å outwards. At a charge of 0, with one unpaired electron and 83% of the atoms' spin on two O, one O atom nearby moves 1.3 Å, and then has 1 O at 1.34 Å. At a charge of +1, one O atom nearby moves 1.3 Å, and then has 2 O at 1.44 to 1.47 Å. At a charge of +3, one O atom nearby moves 1.3 Å, into the empty site, and then has 2 O at 1.39 to 1.43 Å, while one other O atom moves 1.0 Å towards the site, and 4 atoms have between them formed 3 O–O bonds of 1.39 to 1.44 Å.", "At a charge of −1 it or the atoms near it can rearrange, but the best such structure that was found misses being stable by 0.12 eV where it comes nearest: one O atom nearby moves 1.0 Å, and then has 1 O at 1.46 Å.", "The following capture's numbers are only for information, and aren't settled, since the energy of one of its two charges isn't. At a charge of 0 the defect can capture an electron from the conduction-band bottom, which frees 3.24 eV. The atoms then move, by 12.6 amu^½ Å in mass-weighted distance, and give 2.40 eV to phonons, so the emission peaks at 0.84 eV. Of that relaxation, 0.44 eV is the correction for the cell's size, mostly for the ions' polarisation beyond it. The motion and its forces are only those within the cell. By the forces that set off that motion, the phonons' mean energy is 67 meV, and so the Huang–Rhys factor is 36. That makes the band 0.95 eV wide at half its height in the cold, and 1.02 eV at 300 K. The two states' parabolas cross 0.07 eV up, which is the classical barrier to capture without light. Any error in HSE06's gap passes into these energies. This capture is at the level (0/−1), 1.70 eV above the valence-band top and 3.24 eV below the conduction-band bottom. That isn't among the levels above, since the state at a charge of −1 misses being stable by 0.12 eV where it comes nearest. In that state, one O atom nearby moves 1.0 Å, and then has 1 O at 1.46 Å.", "The closed shell at a charge of −1 came out unstable beside a stable open one, from whose structure it wasn't started. So a lower form or spin of it may have been missed, and its energy and levels aren't settled.", "These numbers aren't settled, and are only for information. The charges that came out stable are +3, +1, 0 and −3. With the Fermi level at the valence-band top, the formation energy came out at 6.93 eV at a charge of −1. Counted from the valence-band top, the runs put the level (0/−3) at 1.58 eV.", "O₂ is taken as no richer than at 1000 K and 1 bar, and all else is at 0 K. With the Fermi level less than 1.61 eV below the conduction-band bottom its energy is below zero, so it would form until it had pushed the Fermi level back.", "Another form of this crystal is 4 meV per atom lower, so this one may be unstable to a distortion that this supercell can't hold.", "The remaining notes are on the crystal's structure and ground state.", "Without spin–orbit coupling, a wide gap in r²SCAN of an oxide of Bi is typically within about 10% of the measured edge of absorption."], "on_the_method": {"known_error": "This sort of defect wasn't checked systematically, but donors' levels deeper than 0.1 eV were 0.4 eV from measured ones on average, and anion vacancies' 0.6 eV; formation energies were 0.5 eV off for Schottky and Frenkel pairs, nearly all in halides, and a like calculation of neutral oxygen vacancies was 0.8 eV off."}}, "run_times": {"this_property": ["Our DFT code, r²SCAN single point (40 atoms, 24 k-points): 19 s on 4 vCPUs (AMD EPYC).", "Our DFT code, HSE06 single point with band energies (40 atoms, 20 k-points, bands at 4 k-points): 2.9 min on 16 vCPUs (AMD EPYC).", "Our DFT code, r²SCAN single point with band energies (40 atoms, 56 k-points, bands at 4 k-points): 15 s on 16 vCPUs (AMD EPYC).", "Our DFT code, r²SCAN DFPT Γ-point phonons, permittivity and Born charges with their ground state (40 atoms, 24 k-points, further k-points of its own for the field's response): 87 s on 16 vCPUs (AMD EPYC).", "pydefect, finite-size charge corrections, 66 runs: 2 to 5 s each on 4 vCPUs, summing to 3.2 min.", "Its runs, timed or not, include those on the perfect crystal, and any on an element, but not those behind its hull of competing phases."]}}